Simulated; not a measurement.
{"formula": "Cd2Si2AsP3", "space_group": "C2", "property": "doping limits", "method": {"name": "r²SCAN supercells of the charged native defects, at one k-point, corrected for their size, and set against HSE06's band edges", "program": "VASP 6.6.1, with our DFT code for the band edges and the permittivity, and pydefect 0.10.1 for the correction", "known_error": "Where two crystals' limits differed by 0.75 eV or more, the one with the lower value had reached the higher measured carrier density in 26 of 26 p-type pairs, mostly against three oxides, and 36 of 47 n-type ones, and in wide gaps the limits can be too hopeful by 0.7 eV or more."}, "notes": ["The limits are from vacancies of Cd, Si, As and P; interstitial Cd, Si, As and P; the antisites P on Cd, P on Si, As on Cd, As on Si, Cd on P, Cd on As, Si on Cd, Cd on Si, Si on P and Si on As. Net charges are in brackets, with any spin. With its electrons paired, each is taken at its usual charges, or, if it has none, at growing charges of both signs, up to one that is too great for it, and beyond 4 only as far as its ions' full charges lead. Unpaired electrons are tried where one of those states has a level for them. A listed state needn't be the defect's stable one anywhere in the gap, and at a high charge may include carriers that the host traps beside it. The supercell has 48 atoms, and its images lie 10.5 Å apart. There, at one mean-value k-point, away from Γ, VASP relaxed 137 defect structures with PBEsol, and then, with r²SCAN, each defect's best at each charge that it held. A relaxation stops, often at its first step in the second functional, once it is predicted to gain under 4 meV more in the first or 8 meV in the second, and that gain is counted. One that runs out of steps may have up to 50 meV left. The size correction (after Kumagai and Oba) uses a static permittivity of 12.1 to 12.8 by axis.", "A limit is the Fermi level at which the first of these native defects costs nothing, and says nothing of whether a dopant dissolves or is shallow.", "The remaining notes are on the crystal's structure and ground state.", "The gap in r²SCAN is typically 20 to 30% too narrow, by our tests."], "structure": {"cell": {"a": 12.007, "b": 5.73, "c": 5.77, "beta": 118.15}, "sites": [["Cd", "4c", 0.1289, 0, 0.8713], ["Si", "4c", 0.1271, 0.4871, 0.3822], ["As", "2a", 0, 0.7016, 0], ["P", "2b", 0, 0.2861, 0.5], ["P", "4c", 0.2497, 0.2394, 0.2969]], "relaxed_in": "r²SCAN", "starting_structure": "a calculated one from the Open Quantum Materials Database"}, "values": {"host_band_gap_eV": 1.91, "p_type_limit_above_valence_band_eV": -0.06, "n_type_limit_below_conduction_band_eV": 0.03, "growth_for_these_limits": "the best for each doping"}, "ground_state": {"method": "r²SCAN", "program": "our DFT code", "energy_above_hull_meV_per_atom": 3, "magnetic_order": "none"}, "notes_on_the_results": {"notes": ["Aligned by the mean electrostatic potential, HSE06's valence-band top lies 0.27 eV below r²SCAN's, and its conduction-band bottom 0.10 eV above r²SCAN's, whose gap is 1.53 eV with the supercell's settings. The chemical potentials are bounded by the crystal's competing phases, calculated in our DFT code with r²SCAN at 0 K. Any lower form of its own formula is ignored. These energies put the crystal 3 meV per atom above its competing phases of other formulas, which is within the functional's error, so it is taken as level with them, which narrows the chemical potentials' range or fixes them.", "p-type limit: −0.06 eV, counted from the valence-band top into the gap, and so inside the band. Only with the Fermi level there would Si on Cd (2+) cost nothing. By HSE06's edges that is too near the edge to tell whether p-type doping is hindered. This is with chemical potentials, counted from the elements at 0 K, of −0.23 eV for Cd, −0.37 eV for Si, −0.11 eV for As and −0.28 eV for P, in equilibrium with solid CdSiAs₂ from the Materials Project, solid CdSiP₂ from the Materials Project, solid Cd₃As₂ from the Materials Project and solid CdAs₂ from the Materials Project.", "In that growth, with the Fermi level at the valence-band top, the formation energies, in the order in which the donors would pin it, are 0.12 eV for Si on Cd (2+), 0.24 eV for P on Si (+), 0.38 eV for As on Si (+), 1.02 eV for interstitial Cd (2+), 1.62 eV for the P vacancy (3+), 1.63 eV for P on Cd (3+), 2.21 eV for interstitial Si (4+), 1.75 eV for the As vacancy (3+), 1.79 eV for As on Cd (3+), 1.84 eV for Cd on P (3+), 1.31 eV for Cd on P (2+, spin 1/2), 1.32 eV for As on Cd (2+, spin 1/2), 2.11 eV for Cd on As (3+), 2.21 eV for interstitial Si (3+, spin 1/2), 2.26 eV for interstitial As (3+), 1.55 eV for P on Cd (2+, spin 1/2), 1.67 eV for Cd on As (2+, spin 1/2), 3.35 eV for interstitial P (4+, spin 1/2), 2.54 eV for interstitial P (3+), 1.76 eV for the P vacancy (2+, spin 1/2), 1.92 eV for the As vacancy (2+, spin 1/2), 2.12 eV for interstitial As (2+, spin 1/2), 1.13 eV for Si on Cd (+, spin 1/2), 2.36 eV for interstitial P (2+, spin 1/2), 1.21 eV for As on Cd (+), 1.48 eV for Cd on As (+), 1.59 eV for Cd on P (+), 1.80 eV for P on Cd (+), 1.84 eV for the P vacancy (+), 2.15 eV for the As vacancy (+), 2.39 eV for interstitial P (+), 2.45 eV for interstitial As (+) and 2.51 eV for interstitial Cd (+, spin 1/2). Where a defect costs more at a greater charge, by these energies it never takes that charge with the Fermi level in the gap. Si on Cd (2+) has 3 P at 2.35 to 2.37 Å and 1 As at 2.45 Å, where Cd had 3 P at 2.57 Å and 1 As at 2.64 Å.", "n-type limit: 0.03 eV, counted from the conduction-band bottom into the gap. With the Fermi level there, the Cd vacancy (2−) and Cd on Si (2−) cost nothing. By HSE06's edges that is too near the edge to tell whether n-type doping is hindered. This is with chemical potentials, counted from the elements at 0 K, of −0.24 eV for Cd, 0.00 eV for Si, −0.29 eV for As and −0.46 eV for P, in equilibrium with elemental Si, solid CdSiAs₂ from the Materials Project and solid CdSiP₂ from the Materials Project.", "In that growth, with the Fermi level at the conduction-band bottom, the formation energies, in the order in which the acceptors would pin it, are −0.05 eV for the Cd vacancy (2−), −0.05 eV for Cd on Si (2−), 0.10 eV for Si on As (−), 0.14 eV for Si on P (−), 1.31 eV for the Si vacancy (4−), 1.57 eV for the Si vacancy (3−, spin 1/2), 1.91 eV for the P vacancy (3−), 1.94 eV for the As vacancy (3−), 2.75 eV for the As vacancy (4−, spin 1/2), 2.77 eV for the P vacancy (4−, spin 1/2), 1.52 eV for the P vacancy (2−, spin 1/2), 1.53 eV for the As vacancy (2−, spin 1/2), 2.79 eV for Cd on As (3−), 3.02 eV for Cd on P (3−), 2.29 eV for Cd on As (2−, spin 1/2), 2.35 eV for Cd on P (2−, spin 1/2), 1.29 eV for Cd on Si (−, spin 1/2), 1.43 eV for the P vacancy (−), 1.48 eV for the As vacancy (−), 1.49 eV for the Cd vacancy (−, spin 1/2), 4.48 eV for interstitial As (3−), 4.66 eV for interstitial P (3−), 2.00 eV for Cd on P (−), 4.16 eV for interstitial P (2−, spin 1/2), 2.12 eV for Cd on As (−), 4.26 eV for interstitial As (2−, spin 1/2), 2.54 eV for interstitial P (−) and 2.95 eV for interstitial As (−). Where a defect costs more at a greater charge, by these energies it never takes that charge with the Fermi level in the gap. Around the Cd vacancy (2−), its 3 nearest P (at first 2.57 Å away) move about 0.2 Å inwards, and its nearest As (at first 2.64 Å away) moves about 0.25 Å inwards.", "Cd on P (5+), Cd on P (4+), Cd on As (5+) and Cd on As (4+) are left out, since each doesn't hold that charge here, and takes electrons from the valence band or from distant atoms. Whether a defect holds a charge was tested only in PBEsol or r²SCAN, so a state that is left out might be held with the Fermi level between r²SCAN's band edge and HSE06's. The p-type limit lies beyond r²SCAN's own band edge, so such a state could pin the Fermi level sooner. A hole or an electron in a wide orbital that is made of a band's own states is taken to move with that band's edge from r²SCAN to HSE06. The formation energies above include that change, which is 0.27 eV for interstitial P (4+, spin 1/2), 0.55 eV for As on Cd (3+), 0.27 eV for As on Cd (2+, spin 1/2), 0.55 eV for Cd on P (3+), 0.55 eV for Cd on As (3+), 0.27 eV for Cd on As (2+, spin 1/2), 0.27 eV for the Cd vacancy (−, spin 1/2), 0.21 eV for Cd on P (3−), 0.10 eV for Cd on P (2−, spin 1/2) and 0.27 eV for Cd on Si (−, spin 1/2)."]}, "run_times": {"this_property": ["Our DFT code, r²SCAN single point (8 atoms, 60 k-points): 8 s on 4 vCPUs (AMD EPYC).", "Our DFT code, HSE06 single point with band energies (8 atoms, 60 k-points, bands at 5 k-points): 96 s on 16 vCPUs (AMD EPYC).", "Our DFT code, r²SCAN single point with band energies (8 atoms, 5×5×5 k-mesh, bands at 4 k-points): 11 s on 4 vCPUs (AMD EPYC).", "Our DFT code, r²SCAN DFPT Γ-point phonons, permittivity and Born charges with their ground state (8 atoms, 96 k-points, further k-points of its own for the field's response): 45 s on 16 vCPUs (AMD EPYC).", "pydefect, finite-size charge corrections, 200 runs: 1 to 4 s each on 4 vCPUs, summing to 7.2 min.", "Its runs, timed or not, include those on the perfect crystal, and any on an element, but not those behind its hull of competing phases."]}}